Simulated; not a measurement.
{"formula": "Li2Sc2ZrSe6", "space_group": "C2/m", "property": "band gap", "method": {"name": "HSE06, without phonons or spin–orbit coupling, but for the values that name the coupling", "program": "dft", "known_error": "In our tests on 150 semiconductors to which it gave 1 to 4 eV, HSE06 missed the measured gap by 0.3 eV on average, and was up to about 1 eV too narrow in ionic ones."}, "notes": ["HSE06's band edges were sought on its k-mesh, at points where the ground state's bands lie at or near their edges, and where its own levels pointed to a narrower gap. So a place that symmetry doesn't fix is usually taken from those bands, and is only rough.", "The change that spin–orbit coupling makes to the gap is from HSE06 made self-consistent with it.", "In our tests on 16 gaps under 4 eV, HSE06 with the coupling was 0.2 eV narrower than measured on average, and it can be 1 eV narrower in an ionic crystal.", "Coordinates of k are in the reciprocal axes of the conventional cell."], "structure": {"cell": {"a": 6.675, "b": 11.521, "c": 6.819, "beta": 108.9}, "sites": [["Li", "4g", 0, 0.1657, 0], ["Sc", "4h", 0, 0.3334, 0.5], ["Zr", "2c", 0, 0, 0.5], ["Se", "4i", 0.2513, 0, 0.2605], ["Se", "8j", 0.2443, 0.1664, 0.7395]], "relaxed_in": "r²SCAN", "starting_structure": "a calculated one from the Alexandria database"}, "values": {"band_gap_eV": 1.62, "gap_type": "indirect", "valence_top_at": "Γ", "conduction_bottom_at": "zone-boundary point k = (0.5, 0.5, −0.5)", "least_direct_gap_eV": 2.35, "least_direct_gap_at": "near k = (0, 0.74, 0)", "band_gap_with_spin_orbit_eV": 1.46, "least_direct_gap_with_spin_orbit_eV": 2.32}, "ground_state": {"method": "r²SCAN", "program": "dft", "energy_above_hull_meV_per_atom": 8, "band_gap_eV": 1.17, "magnetic_order": "none"}, "run_times": {"this_property": ["HSE06 single point with band energies, 2 runs (11 atoms): 13 s (30 k-points, bands at 6 k-points) and 42 s (63 k-points, bands at 7 k-points) on 16 vCPUs (Intel Xeon).", "r²SCAN+SOC single point with band energies (11 atoms, 3×3×3 k-mesh, with a search for the band edges over many further k-points): 12 s on 16 vCPUs (Intel Xeon).", "HSE06+SOC single point with band energies (11 atoms, 30 k-points, bands at 2 k-points): 1.9 min on 32 vCPUs (Intel Xeon).", "Together these used 77 vCPU-minutes."]}}